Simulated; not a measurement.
{"formula": "CaMg2Ti2O7", "space_group": "Imm2", "property": "relaxed structure and formation energy", "method": {"name": "r²SCAN", "program": "dft", "known_error": "On oxides and halides in our tests, it missed measured formation enthalpies by 0.07 eV per atom and volumes by 1% on average. Its competing phases and elements may have used any of our builds. Put on one zero, their energies agreed within 0.13 meV per atom in nine of ten, but about one magnetic run in fifty ended in another state."}, "notes": ["A learned potential took the relaxation's first steps, and DFT finished it. No distortion of lower symmetry was looked for, except any that an order of spins or orbitals brings, so the crystal may be unstable against one.", "The hull is built from a list of measured and predicted phases of these elements, in the same method. Most of those were relaxed by a learned potential and then loosely by DFT, which in a few left the potential's cell as it was.", "In our tests the cohesive energies of 22 transition metals missed by 0.4 eV per atom on average, and a compound carries its elements' errors in proportion.", "A label such as O1 counts that element's sites, in the structure's order.", "The formation energy is relative to fcc Ca, hcp Mg, ω-Ti (lower in r²SCAN than its usual form) and O₂ molecules.", "Our list of phases has no other structure of this formula, so none was compared.", "The gap in r²SCAN is typically 20 to 30% too narrow, by our tests."], "values": {"formation_energy_eV_per_atom": -3.215, "energy_above_hull_meV_per_atom": 67, "cohesive_energy_eV_per_atom": 6.11, "band_gap_eV": 2.78, "gap_is_direct": false, "least_direct_gap_eV": 3.66, "density_g_per_cm3": 3.73, "volume_Å3_per_atom": 11.01, "magnetic_order": "none", "dimensions_of_bonding": 3, "is_polar": true, "nearest_neighbours_Å": {"Ti–O": 1.79, "Mg–O": 1.99, "Ca–O": 2.43}, "neighbours": {"Ca": "10 O (8 at 2.43 to 2.75 and 2 at 3.16 Å) [2 more O at 3.33 Å]", "Mg": "6 O at 1.99 to 2.22 Å [MgO₆ octahedron, uneven bonds, angles 81 to 99°]", "Ti": "6 O (5 at 1.79 to 1.98 and 1 at 2.34 Å) [TiO₆ octahedron, uneven bonds, angles 78 to 103°]", "O1": "2 Ti at 1.88 Å (155° apart) and 2 Ca at 2.43 Å", "O2": "2 Ti at 1.98 Å (166° apart), 1 Mg at 2.22 Å and 2 Ca at 2.48 and 3.16 Å", "O3": "1 Ti at 1.97 Å and 4 Mg (2 at 1.99, 1 at 2.06 and 1 at 2.10 Å)", "O4": "2 Ti at 1.79 and 2.34 Å, 1 Mg at 2.18 Å and 2 Ca at 2.75 Å"}, "shortest_distances_of_other_pairs_Å": {"Mg–Mg": 2.85, "Mg–Ti": 2.9, "Ca–Ti": 3.26, "Ti–Ti": 3.68, "Ca–Ca": 3.92}, "lowest_mixture_of_other_formulas": [{"formula": "CaTiO3", "space_group": "Pnma", "share_of_atoms": 0.417, "formation_energy_eV_per_atom": -3.447, "structure_is_from": "the Materials Project"}, {"formula": "MgTiO3", "space_group": "R-3", "share_of_atoms": 0.417, "formation_energy_eV_per_atom": -3.241, "structure_is_from": "the Materials Project"}, {"formula": "MgO", "space_group": "Fm-3m", "share_of_atoms": 0.167, "formation_energy_eV_per_atom": -2.973, "structure_is_from": "the Materials Project"}], "energy_above_that_mixture_meV_per_atom": 67}, "structure": {"cell": {"a": 3.921, "b": 16.322, "c": 4.128}, "sites": [["Ca", "2a", 0, 0, 0], ["Mg", "4d", 0, 0.2522, 0.3994], ["Ti", "4d", 0, 0.3874, 0.9455], ["O", "2b", 0, 0.5, 0.847], ["O", "4d", 0, 0.1162, 0.387], ["O", "4d", 0, 0.2672, 0.8951], ["O", "4d", 0, 0.3859, 0.3789]], "relaxed_in": "r²SCAN", "before_relaxation": {"source": "a calculated one from the Alexandria database", "space_group": "Imm2", "cell": {"a": 3.938, "b": 16.428, "c": 4.26}, "sites": [["Ca", "2a", 0, 0, 0], ["Mg", "4d", 0, 0.254, 0.3866], ["Ti", "4d", 0, 0.3877, 0.9363], ["O", "2b", 0, 0.5, 0.8259], ["O", "4d", 0, 0.1163, 0.3695], ["O", "4d", 0, 0.2675, 0.8793], ["O", "4d", 0, 0.3868, 0.3569]]}}, "notes_on_the_results": {"notes": ["Through its 10 O, Ca shares faces with 2 Ca and 4 Ti, edges with 2 Ca and 4 Ti, and corners with 8 Mg. Through its 6 O, Mg shares edges with 4 Mg and 4 Ti, and corners with 4 Ca and 4 Mg (Mg–O–Mg 162 to 166°). Through its 6 O, Ti shares faces with 2 Ca, edges with 2 Ca and 4 Mg, and corners with 5 Ti (Ti–O–Ti 155 to 179°).", "No moments survive from a start with parallel spins.", "The band gap is indirect, from the zone-boundary point k = (0.5, 0, 0.5) to the zone-boundary point k = (0, 1, 0). The least direct gap lies at a point near k = (0.07, 0.46, 0.01). Here k is in the reciprocal axes of the conventional cell."]}, "run_times": {"relaxation_and_ground_state": ["The learned potential PET-MAD, first guess at the structure, which DFT may not use (12 atoms): 14 s on 4 vCPUs (AMD EPYC).", "r²SCAN single point, 2 runs (12 atoms): 7 s (64 k-points, spin-polarised) and 9 s (320 k-points) on 4 vCPUs (AMD EPYC).", "r²SCAN relaxation (12 atoms, 64 k-points, 6 steps): 9 s on 4 vCPUs (AMD EPYC).", "r²SCAN single point with band energies, 3 runs (12 atoms, 64 k-points): from 10 s (bands at 25 k-points) to 16 s (bands at 77 k-points) on 4 vCPUs (AMD EPYC), summing to 36 s.", "Together these used 5.0 vCPU-minutes."]}}